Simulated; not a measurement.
{"formula": "TiSb3(PO4)6", "space_group": "R3", "property": "relaxed structure and formation energy", "method": {"name": "r²SCAN+U (U = 1.4 eV on Ti)", "program": "dft", "known_error": "On oxides and halides with a U in our tests, it missed measured formation enthalpies by 0.03 eV per atom and volumes by 1% on average. Its competing phases and elements may have used any of our builds. Put on one zero, their energies agreed within 0.13 meV per atom in nine of ten, but about one magnetic run in fifty ended in another state."}, "notes": ["DFT took every step of the relaxation. No distortion of lower symmetry was looked for, except any that an order of spins or orbitals brings, so the crystal may be unstable against one.", "The values with spin–orbit coupling rest on a further run, with no atom moved and the spins started along c. All the others leave it out.", "The hull is built from a list of measured and predicted phases of these elements, in the same method. Most of those were relaxed by a learned potential and then loosely by DFT, which in a few left the potential's cell as it was.", "The energies of the metals with a U, and of O₂, F₂ and Cl₂, each have a shift that is fitted to measured formation enthalpies.", "A label such as Sb1 counts that element's sites, in the structure's order.", "The formation energy is relative to Ti's fitted energy, rhombohedral Sb, black P (measured enthalpies usually start from red P or else from white P, which lies higher) and O₂'s fitted energy.", "Our list of phases has no other structure of this formula, so none was compared.", "The relaxed crystal is itself among the listed phases, one from the Materials Project.", "Its gap is called direct or indirect in the zone of the magnetic cell, which is twice as large as the crystal's primitive cell and folds its bands.", "r²SCAN+U can choose the wrong magnetic order, or give one to a crystal that really has none."], "caution": "Some of these results are doubtful; see the notes after them.", "structure": {"cell": {"a": 8.339, "c": 22.814}, "sites": [["Ti", "3a", 0, 0, -0.0005], ["Sb", "3a", 0, 0, 0.2038], ["Sb", "3a", 0, 0, 0.5068], ["Sb", "3a", 0, 0, 0.7146], ["P", "9b", 0.0007, 0.7108, 0.6053], ["P", "9b", 0.0073, 0.2917, 0.1067], ["O", "9b", 0.0193, 0.8258, 0.9489], ["O", "9b", 0.0161, 0.2001, 0.0503], ["O", "9b", 0.0731, 0.8562, 0.2526], ["O", "9b", 0.0838, 0.8622, 0.5567], ["O", "9b", 0.1531, 0.7054, 0.3282], ["O", "9b", 0.1598, 0.4484, 0.4363], ["O", "9b", 0.1887, 0.4448, 0.8229], ["O", "9b", 0.2067, 0.4445, 0.1238]], "relaxed_in": "r²SCAN+U (U = 1.4 eV on Ti)", "before_relaxation": {"source": "a calculated one from the Alexandria database", "space_group": "R3", "cell": {"a": 8.474, "c": 22.992}, "sites": [["Ti", "3a", 0, 0, 0], ["Sb", "3a", 0, 0, 0.2046], ["Sb", "3a", 0, 0, 0.5063], ["Sb", "3a", 0, 0, 0.7143], ["P", "9b", 0.0009, 0.7116, 0.6058], ["P", "9b", 0.007, 0.2913, 0.1067], ["O", "9b", 0.01, 0.8213, 0.9502], ["O", "9b", 0.0166, 0.1982, 0.051], ["O", "9b", 0.0665, 0.853, 0.2549], ["O", "9b", 0.0803, 0.8584, 0.556], ["O", "9b", 0.1567, 0.7081, 0.3281], ["O", "9b", 0.1579, 0.4522, 0.436], ["O", "9b", 0.1833, 0.4433, 0.8244], ["O", "9b", 0.2051, 0.4469, 0.1221]]}}, "values": {"formation_energy_eV_per_atom": -2.27, "energy_above_hull_meV_per_atom": 20, "band_gap_eV": 0.47, "gap_is_direct": false, "least_direct_gap_eV": 0.63, "density_g_per_cm3": 3.56, "volume_Å3_per_atom": 13.47, "magnetic_order": "antiferromagnetic", "kind_of_order_is_decided_in_this_method": false, "net_moment_μB_per_formula_unit": 0.0, "formation_energy_with_spin_orbit_eV_per_atom": -2.266, "band_gap_with_spin_orbit_eV": 0.47, "dimensions_of_bonding": 3, "is_polar": true, "nearest_neighbours_Å": {"P–O": 1.51, "Ti–O": 1.93, "Sb–O": 1.94}, "neighbours": {"Ti": "6 O (3 at 1.93 and 3 at 1.98 Å) [TiO₆ octahedron, angles 87 to 97°]", "Sb1 and Sb2": "6 O at 1.94 to 1.98 Å [SbO₆ octahedron]", "Sb3": "6 O at 2.08 Å [SbO₆ octahedron, angles 81 to 104°]", "P1 and P2": "4 O at 1.51 to 1.56 Å", "O1 and O2": "1 P at 1.51 to 1.52 Å and 1 Ti at 1.93 to 1.98 Å (P–O–Ti 145 to 157°)", "O3, O4, O5, O6, O7 and O8": "1 P at 1.51 to 1.56 Å and 1 Sb at 1.94 to 2.08 Å (P–O–Sb 133 to 150°)"}, "lowest_mixture_of_other_formulas": [{"formula": "TiSb(PO4)3", "space_group": "R3c", "share_of_atoms": 0.5, "formation_energy_eV_per_atom": -2.468, "structure_is_from": "the Materials Project"}, {"formula": "SbP2O7", "space_group": "Pna2_1", "share_of_atoms": 0.294, "formation_energy_eV_per_atom": -2.16, "structure_is_from": "the Materials Project"}, {"formula": "SbO(PO4)", "space_group": "C2/c", "share_of_atoms": 0.206, "formation_energy_eV_per_atom": -2.045, "structure_is_from": "the Materials Project"}], "energy_above_that_mixture_meV_per_atom": 20, "lower_form_from_a_second_start": {"space_group": "P1", "cell": {"a": 8.324, "b": 8.327, "c": 8.877, "alpha": 62.24, "beta": 62.24, "gamma": 60.11}, "sites": [["Ti", "1a", 0, 0, 0], ["Sb", "1a", 0.2076, 0.2104, 0.3729], ["Sb", "1a", 0.507, 0.5103, 0.474], ["Sb", "1a", 0.7127, 0.7191, 0.8524], ["P", "1a", 0.1033, 0.8254, 0.6732], ["P", "1a", 0.3188, 0.6039, 0.1748], ["P", "1a", 0.398, 0.1061, 0.6747], ["P", "1a", 0.6017, 0.9024, 0.1761], ["P", "1a", 0.8224, 0.4007, 0.6732], ["P", "1a", 0.8975, 0.3233, 0.1745], ["O", "1a", 0.0175, 0.3874, 0.518], ["O", "1a", 0.0355, 0.3527, 0.2229], ["O", "1a", 0.0598, 0.852, 0.8448], ["O", "1a", 0.0736, 0.0217, 0.5203], ["O", "1a", 0.1223, 0.7339, 0.1553], ["O", "1a", 0.2506, 0.0581, 0.8486], ["O", "1a", 0.3147, 0.6814, 0.6224], ["O", "1a", 0.3384, 0.6364, 0.3232], ["O", "1a", 0.3533, 0.3866, 0.2231], ["O", "1a", 0.3806, 0.078, 0.5219], ["O", "1a", 0.3809, 0.3182, 0.6235], ["O", "1a", 0.3842, 0.0354, 0.2259], ["O", "1a", 0.4843, 0.6415, 0.9994], ["O", "1a", 0.6065, 0.9695, 0.6839], ["O", "1a", 0.6347, 0.7011, 0.3222], ["O", "1a", 0.6384, 0.8772, 0.999], ["O", "1a", 0.6767, 0.3843, 0.6233], ["O", "1a", 0.6992, 0.341, 0.3235], ["O", "1a", 0.7333, 0.9859, 0.1571], ["O", "1a", 0.7399, 0.6074, 0.6863], ["O", "1a", 0.8491, 0.2487, 0.8443], ["O", "1a", 0.8702, 0.4902, 0.0003], ["O", "1a", 0.9656, 0.7421, 0.6889], ["O", "1a", 0.9797, 0.1291, 0.1506]]}}, "notes_on_the_results": {"notes": ["A second start reached a lower form with another magnetic state, so the kind of order isn't decided.", "Through its 6 O, Ti shares corners with 6 P. Through its 6 O, each Sb shares corners with 6 P. Through its 4 O, each P shares corners with 1 Ti and 3 Sb.", "Started from a learned potential's guess instead, DFT relaxes the crystal into another form, with space group R3 and 13.22 Å³ per atom, which is 4 meV per atom lower. That form is ferromagnetic, with moments of up to 0.70 μB within atomic spheres.", "That form is given in the lower symmetry that it has within 0.03 Å.", "Neighbours in that form: Ti has 6 O at 1.98 to 2.04 Å [TiO₆ octahedron, angles 83 to 97°]. Sb1, Sb2 and Sb3 have 6 O at 1.95 to 1.97 Å [SbO₆ octahedron, angles 84 to 102°]. P1, P2, P3, P4, P5 and P6 have 4 O at 1.48 to 1.56 Å. O1, O2, O4, O7, O8, O9, O10, O11, O12, O13, O14, O15, O16, O17, O18, O20, O22 and O23 have 1 P at 1.54 to 1.56 Å and 1 Sb at 1.95 to 1.97 Å (P–O–Sb 134 to 153°). O3, O5, O6, O19, O21 and O24 have 1 P at 1.48 to 1.49 Å and 1 Ti at 1.98 to 2.04 Å (P–O–Ti 138 to 155°).", "The other values and the later notes are of the crystal, and not of that form.", "Occupations of the d shells' natural orbitals, out of 1 for each spin, with U = 1.4 eV on Ti: Ti, 0.26 × 2, 0.17, 0.16 × 2 in both spins.", "Where a spin is spread over several atoms, as here, the gap in r²SCAN+U was mostly from a tenth to nearly all of HSE06's in our tests."]}, "run_times": {"relaxation_and_ground_state": ["The learned potential PET-MAD, first guess at the structure, which DFT may not use (34 atoms): 24 s on 4 vCPUs (AMD EPYC).", "r²SCAN+U single point (34 atoms, 25 k-points, spin-polarised): 36 s on 16 vCPUs (AMD EPYC).", "r²SCAN+U search for the lowest filling of the orbitals, 3 runs (34 atoms, spin-polarised, light settings): from 3.9 min (8 k-points) to 11 min (9 k-points) on 4 vCPUs (AMD EPYC), summing to 22 min.", "r²SCAN+U single point, 31 runs: from 10 s (34 atoms, 50 k-points, light settings) to 5.8 min (34 atoms, 192 k-points, spin-polarised) on 16 vCPUs (AMD EPYC), summing to 32 min.", "r²SCAN+U relaxation, 8 runs (34 atoms): from 30 s (25 k-points, spin-polarised, 8 steps) to 14 min (98 k-points, spin-polarised, 13 steps) on 16 vCPUs (AMD EPYC), summing to 33 min.", "r²SCAN+U single point with band energies, 3 runs (68 atoms, spin-polarised): from 94 s (18 k-points, bands at 13 k-points) to 8.1 min (54 k-points, bands at 121 k-points) on 16 vCPUs (AMD EPYC), summing to 17 min.", "r²SCAN+U+SOC single point with band energies (68 atoms, 18 k-points, bands at 13 k-points): 25 min on 32 vCPUs (AMD EPYC).", "Together these used 37 vCPU-hours."]}}